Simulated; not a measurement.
{"formula": "SnSe", "space_group": "Cmcm", "property": "Seebeck coefficient against doping and temperature", "of": {"carriers": "electrons"}, "method": {"name": "Boltzmann equation at a constant relaxation time, on HSE06's bands with spin–orbit coupling, as our own script fitted them to its levels and r²SCAN's", "program": "The DFT code and BoltzTraP2 26.3.1", "known_error": "In our tests on 16 doped crystals with gaps under 1 eV in r²SCAN, it missed 66 measured coefficients by 20 μV/K in the median, and nine in ten by under 70."}, "notes": ["BoltzTraP2 interpolated the bands from 544 k-points that symmetry leaves distinct, and misses further points near the edges by about 3 meV.", "The undoped values hang on the gap, and the coefficient above all on the assumption that electrons and holes have the same relaxation time. At 300 K they hold only for a perfect crystal, since a real one's defects can outnumber so few carriers.", "Each mass is that of one parabolic band with as many electrons and the same conductivity or Seebeck coefficient. Those are of the electrons alone, and count the undoped crystal's own among them.", "The values without an axis are for grains of all orientations side by side.", "While one sign of carrier conducts, the coefficient depends on how the relaxation time changes with energy, and not on its length. The second set of values has scattering in proportion to the density of states, which in doped crystals missed measurements by more, nearly always falling short, and sometimes had the wrong sign.", "Doping only moves the Fermi level in the static crystal's bands, which is crude at 10²¹ per cm³. Phonon drag and polarons are left out, and whether the crystal can be so doped or so heated isn't calculated.", "The remaining notes are on the crystal's structure and ground state.", "A real form can lie above another if it is made at high pressure or temperature. DFT can also misrank two forms, as r²SCAN puts rutile above anatase, and hcp Co above bcc."], "caution": "Some of these results are doubtful; see the notes after them.", "structure": {"cell": {"a": 4.249, "b": 11.787, "c": 4.224}, "sites": [["Sn", "4c", 0, 0.1252, 0.25], ["Se", "4c", 0, 0.3547, 0.25]], "relaxed_in": "r²SCAN+rVV10", "starting_structure": "a calculated one from the Materials Project"}, "values": {"net_doping_per_cm3": [1e+18, 1e+19, 1e+20, 1e+21], "seebeck_coefficient_microvolt_per_K": {"300 K": [-378, -188, -57, null], "600 K": [-416, -274, -117, null], "900 K": [-75, -308, -174, null]}, "seebeck_coefficient_with_scattering_by_density_of_states_microvolt_per_K": {"300 K": [-336, -153, -29, null], "600 K": [-346, -226, -62, null], "900 K": [-52, -239, -93, null]}, "seebeck_coefficient_by_axis_microvolt_per_K": {"a": {"300 K": [-395, -204, -79, null], "600 K": [-238, -314, -175, null], "900 K": [270, -280, -254, null]}, "b": {"300 K": [-377, -187, -53, null], "600 K": [-456, -269, -105, null], "900 K": [-398, -322, -155, null]}, "c": {"300 K": [-381, -191, -75, null], "600 K": [-224, -295, -159, null], "900 K": [299, -237, -225, null]}}, "conductivity_over_relaxation_time_1e18_per_ohm_m_s": {"300 K": [0.15, 1.5, 15, null], "600 K": [0.16, 1.5, 15, null], "900 K": [0.57, 1.6, 14, null]}, "conductivity_over_relaxation_time_by_axis_1e18_per_ohm_m_s": {"a": {"300 K": [0.021, 0.22, 2.7, null], "600 K": [0.033, 0.26, 3.3, null], "900 K": [0.31, 0.39, 4.2, null]}, "b": {"300 K": [0.4, 4.0, 37, null], "600 K": [0.4, 3.8, 36, null], "900 K": [0.9, 3.7, 33, null]}, "c": {"300 K": [0.038, 0.38, 4.0, null], "600 K": [0.052, 0.4, 4.7, null], "900 K": [0.49, 0.56, 5.5, null]}}, "undoped_seebeck_coefficient_microvolt_per_K": {"300 K": 169, "600 K": 79, "900 K": 36}, "undoped_seebeck_coefficient_with_scattering_by_density_of_states_microvolt_per_K": {"300 K": 477, "600 K": 159, "900 K": 31}, "undoped_seebeck_coefficient_by_axis_microvolt_per_K": {"a": {"300 K": 774, "600 K": 471, "900 K": 341}, "b": {"300 K": -714, "600 K": -471, "900 K": -388}, "c": {"300 K": 756, "600 K": 470, "900 K": 360}}, "undoped_conductivity_over_relaxation_time_1e18_per_ohm_m_s": {"300 K": 0.00029, "600 K": 0.065, "900 K": 0.55}, "undoped_conductivity_over_relaxation_time_by_axis_1e18_per_ohm_m_s": {"a": {"300 K": 0.00019, "600 K": 0.044, "900 K": 0.37}, "b": {"300 K": 0.00035, "600 K": 0.081, "900 K": 0.71}, "c": {"300 K": 0.00033, "600 K": 0.07, "900 K": 0.58}}, "undoped_carriers_of_each_sign_per_cm3": {"300 K": 730000000000000.0, "600 K": 1.9e+17, "900 K": 1.8e+18}, "fermi_level_above_the_conduction_band_bottom_eV": {"300 K": [-0.05, 0.02, 0.19, null], "600 K": [-0.15, -0.03, 0.17, null], "900 K": [-0.21, -0.09, 0.14, null]}, "conductivity_mass_in_electron_masses": {"300 K": [0.18, 0.19, 0.19, null], "600 K": [0.19, 0.19, 0.19, null], "900 K": [0.19, 0.19, 0.2, null]}, "seebeck_mass_in_electron_masses": {"300 K": [0.41, 0.4, 0.41, null], "600 K": [0.41, 0.41, 0.47, null], "900 K": [0.47, 0.47, 0.55, null]}, "highest_power_factor_over_relaxation_time_1e10_W_per_m_K2_s": {"300 K": 13, "600 K": 47, "900 K": 92}, "doping_at_that_power_factor_per_cm3": {"300 K": 7e+20, "600 K": 7e+20, "900 K": 9e+20}, "seebeck_coefficient_at_that_power_factor_microvolt_per_K": {"300 K": -37, "600 K": -69, "900 K": -93}, "with_a_coefficient_of_at_least_100_microvolt_per_K": {"highest_power_factor_over_relaxation_time_1e10_W_per_m_K2_s": {"300 K": 5.8, "600 K": 23, "900 K": 89}, "doping_at_that_power_factor_per_cm3": {"300 K": 2e+19, "600 K": 2e+20, "900 K": 7e+20}, "seebeck_coefficient_at_that_power_factor_microvolt_per_K": {"300 K": -136, "600 K": -100, "900 K": -101}}, "gap_of_these_bands_eV": 0.45}, "ground_state": {"method": "r²SCAN+rVV10", "program": "dft", "energy_above_hull_meV_per_atom": 20, "magnetic_order": "none"}, "notes_on_the_results": {"notes": ["The bands are r²SCAN's, corrected by a fit to HSE06's own levels at 56 k-points. Near the edges the fit misses a point that is left out of it by about 3 meV, on average.", "The bands have a gap of 0.45 eV, against a gap of 0.29 eV in r²SCAN with spin–orbit coupling.", "Within 0.3 eV of their bottom, the conduction bands have minima at the zone-boundary point k = (0, 1, 0) (one valley) and at a point near k = (0, 1, 0.33) (2 valleys, 0.22 eV higher). Here k is in the reciprocal axes of the conventional cell. Valleys with a barrier of under 15 meV between them count as one.", "The undoped crystal's own electrons and holes change the coefficient by 10 μV/K or more up to 10¹⁸ per cm³ at 600 K and up to 10¹⁹ at 900 K, and the second set's often at heavier doping and lower temperature too. Those values hang on the gap, and on giving electrons and holes the same relaxation time.", "A null Seebeck coefficient at one doping is where the Fermi level would lie over 0.5 eV beyond the gap, which wasn't calculated.", "The highest power factor is sought among the dopings of 10¹⁷ to 10²¹ per cm³ that give the coefficient the carriers' own sign, and leave the Fermi level within 0.5 eV of the gap. At 300, 600 and 900 K it is still rising at one of those limits. At 300, 600 and 900 K its coefficient is under 100 μV/K in size, so the carriers' own conduction of heat would leave a poor thermoelectric.", "The remaining notes are on the crystal's structure and ground state.", "The crystal lies 20 meV per atom above another structure of this formula, one from the Materials Project in space group Pnma.", "In r²SCAN+rVV10, a gap as narrow as this crystal's is often half the real one, or less."]}, "run_times": {"this_property": ["r²SCAN single point, 2 runs (4 atoms): 4 s (120 k-points) and 7 s (420 k-points) on 4 vCPUs (AMD EPYC).", "r²SCAN single point with band energies, 3 runs (4 atoms, 216 k-points): from 6 s (bands at 24 k-points) to 12 s (bands at 203 k-points) on 4 vCPUs (AMD EPYC), summing to 25 s.", "r²SCAN+SOC single point with band energies, 4 runs (4 atoms, 200 k-points): from 10 s (bands at 80 k-points) to 16 s (bands at 208 k-points) on 16 vCPUs (AMD EPYC), summing to 47 s.", "r²SCAN+SOC single point with band energies, 4 runs (4 atoms, 200 k-points): from 14 s (bands at 18 k-points) to 17 s (bands at 22 k-points) on 4 vCPUs (AMD EPYC), summing to 62 s.", "Gaussian-process model of a hybrid's correction to the bands, 3 runs: 1 s each on 4 vCPUs (AMD EPYC), summing to 3 s.", "HSE06+SOC single point with band energies, 2 runs (4 atoms, 75 k-points, light settings): 38 s (bands at 17 k-points) and 59 s (bands at 21 k-points) on 16 vCPUs (AMD EPYC).", "BoltzTraP2, band interpolation and Boltzmann transport (4 atoms, 4 bands, 544 irreducible k-points): 35 s on 4 vCPUs (AMD EPYC).", "BoltzTraP2, band interpolation and search for valleys (4 atoms, 4 bands, 544 irreducible k-points): 29 s on 4 vCPUs (AMD EPYC).", "Together these used 49 vCPU-minutes."]}}